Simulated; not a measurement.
{"formula": "GeSi7", "space_group": "P-43m", "property": "surface energy and band edges", "of": {"face": "(1 1 0)", "terminations": ["4 Si, with GeSi3 at 1.93 Å beneath it as cut", "GeSi3, with 4 Si at 1.93 Å beneath it as cut"]}, "method": {"name": "r²SCAN on a slab, with HSE06 for the band edges that are marked so", "program": "dft", "known_error": "In our tests on ten faces, ionisation energies were on average 0.4 eV off in HSE06 and 0.8 in r²SCAN, and up to 1.1 and 1.7 too low (MgO), and seven faces' affinities 0.3 and 0.4 eV off on average, and up to 0.9 and 1.2; the surface energy is untested."}, "notes": ["The band edges given are the crystal's own.", "Broken Ge–Si and Si–Si bonds may be left dangling, and a face that rebonds can have a far lower energy and other band edges.", "The surface stress is rough: in our test on one face of a metal, it went from 0.8 to 1.9 N/m with the mesh and the thickness.", "The cut breaks 7.1 Si–Si (2.36 Å) and 2.4 Ge–Si (2.39 Å) bonds per nm², for the two new faces together.", "The slab's two sides differ, so its energy and stress are their means, and any pair of numbers is in the order of the terminations.", "The slab is bare and stoichiometric. A learned potential (PET-OMat) chose its cut and starting positions, from which r²SCAN relaxed it, with its middle held. A reconstruction may have been missed."], "caution": "Some of these results are doubtful; see the notes after them.", "structure": {"cell": {"a": 5.469}, "sites": [["Ge", "1a", 0, 0, 0], ["Si", "3c", 0, 0.5, 0.5], ["Si", "4e", 0.2525, 0.2525, 0.2525]], "relaxed_in": "r²SCAN", "starting_structure": "a calculated one from the Materials Project", "slab": {"atoms": 40, "thickness_A": 19.3, "surface_cell": {"a": 5.47, "b": 7.73, "gamma": 90.0}}}, "values": {"mean_surface_energy_J_per_m2": 1.67, "ionisation_energy_eV": [5.24, 5.21], "electron_affinity_eV": [4.65, 4.62], "ionisation_energy_hse06_eV": [5.43, 5.39], "electron_affinity_hse06_eV": [4.47, 4.43], "work_function_eV": [5.15, 5.13], "mean_tensile_surface_stress_averaged_over_directions_N_per_m": 0.1, "outer_atoms_move_out_from_slab_middle_A": [{"Si": {"least": -0.52, "greatest": 0.18}}, {"Ge": -0.47, "Si": {"least": -0.54, "greatest": 0.19}}]}, "ground_state": {"method": "r²SCAN", "program": "dft", "energy_above_hull_meV_per_atom": 4, "magnetic_order": "none"}, "notes_on_the_results": {"notes": ["The slab has no gap, because its faces have states of their own or charge passes between them. Moments or a larger reconstruction could open a gap and lower the energy.", "HSE06 was run on a mesh that is coarse for a slab with no gap, so its band edges are less sure.", "The remaining notes are on the crystal's structure and ground state.", "At its size, the gap in r²SCAN is typically 20 to 40% too narrow, by our tests, and can be under half the real one."]}, "run_times": {"this_property": ["The learned potential PET-OMat, first guess at the structure, which DFT may not use (8 atoms): 9 s on 4 vCPUs (Intel Xeon).", "The learned potential PET-OMat, screening and relaxations of candidate slabs, 3 runs (at most 128 atoms): from 30 s (1 face) to 2.4 min (9 faces) on 16 vCPUs, summing to 3.6 min.", "r²SCAN single point, 11 runs (cell with vacuum): from 14 s (32 atoms, 36 k-points) to 56 s (40 atoms, 70 k-points) on 16 vCPUs (AMD EPYC), summing to 5.5 min.", "r²SCAN single point, 9 runs: from 8 s (8 atoms, 252 k-points) to 38 s (8 atoms, 1,190 k-points) on 4 vCPUs, summing to 2.7 min.", "r²SCAN single point (24 atoms, 100 k-points, cell with vacuum): 3 s on one H100 GPU.", "r²SCAN relaxation in a fixed cell (24 atoms, 25 k-points, cell with vacuum, 6 steps): 63 s on 4 vCPUs (Intel Xeon 6975P-C).", "r²SCAN relaxation in a fixed cell, 8 runs (cell with vacuum): from 17 s (24 atoms, 15 k-points, 6 steps) to 53 s (40 atoms, 35 k-points, 6 steps) on 16 vCPUs, summing to 3.7 min.", "r²SCAN single point with band energies (32 atoms, 100 k-points, bands at 24 k-points, cell with vacuum): 56 s on 16 vCPUs (AMD EPYC).", "r²SCAN single point with band energies, 2 runs (8 atoms, bands at 1 k-point): 5 s (108 k-points) and 6 s (5×5×5 k-mesh) on 4 vCPUs (AMD EPYC).", "HSE06 single point with band energies (8 atoms, 5×5×5 k-mesh, bands at 1 k-point): 30 s on 16 vCPUs (Intel Xeon).", "HSE06 single point, 3 runs (cell with vacuum): from 3.1 min (24 atoms, 12 k-points) to 3.4 min (32 atoms, 9 k-points) on 16 vCPUs (AMD EPYC), summing to 9.8 min.", "Together these used 6.7 vCPU-hours and 3 s of an H100.", "These runs were for 3 cuts of its faces together."]}}